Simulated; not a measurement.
{"formula": "TiVCu4Zn2", "space_group": "P4/mmm", "property": "relaxed structure and formation energy", "method": {"name": "r²SCAN", "program": "dft", "known_error": "On magnetic metals in our tests, it missed measured formation enthalpies by 0.08 eV per atom and volumes by 2% on average. Its competing phases and elements may have used any of our builds. Put on one zero, their energies agreed within 0.13 meV per atom in nine of ten, but about one magnetic run in fifty ended in another state."}, "notes": ["A learned potential took the relaxation's first steps, and DFT finished it. No distortion of lower symmetry was looked for, except any that an order of spins or orbitals brings, so the crystal may be unstable against one.", "The hull is built from a list of measured and predicted phases of these elements, in the same method. Most of those were relaxed by a learned potential and then loosely by DFT, which in a few left the potential's cell as it was.", "In our tests the cohesive energies of 22 transition metals missed by 0.4 eV per atom on average, and a compound carries its elements' errors in proportion.", "The states at the Fermi level are averaged over about 0.1 eV.", "A label such as Zn1 counts that element's sites, in the structure's order.", "Our list of phases has no other structure of this formula, so none was compared.", "r²SCAN can give a metal moments that are too large, or that the real one lacks, and can choose the wrong order."], "structure": {"cell": {"a": 4.179, "c": 5.89}, "sites": [["Ti", "1a", 0, 0, 0], ["V", "1d", 0.5, 0.5, 0.5], ["Cu", "4i", 0, 0.5, 0.253], ["Zn", "1b", 0, 0, 0.5], ["Zn", "1c", 0.5, 0.5, 0]], "relaxed_in": "r²SCAN", "before_relaxation": {"source": "a calculated one from the Open Quantum Materials Database", "space_group": "P4/mmm", "cell": {"a": 4.181, "c": 5.923}, "sites": [["Ti", "1a", 0, 0, 0], ["V", "1d", 0.5, 0.5, 0.5], ["Cu", "4i", 0, 0.5, 0.2563], ["Zn", "1b", 0, 0, 0.5], ["Zn", "1c", 0.5, 0.5, 0]]}}, "values": {"formation_energy_eV_per_atom": -0.074, "energy_above_hull_meV_per_atom": 54, "cohesive_energy_eV_per_atom": 3.56, "band_gap_eV": 0.0, "states_at_fermi_level_per_eV_per_atom": 0.44, "unenhanced_sommerfeld_coefficient_mJ_per_K2_per_mol_of_atoms": 1.03, "density_g_per_cm3": 7.81, "volume_Å3_per_atom": 12.86, "magnetic_order": "antiferromagnetic", "kind_of_order_is_decided_in_this_method": true, "net_moment_μB_per_formula_unit": 0.0, "dimensions_of_bonding": 3, "is_polar": false, "nearest_neighbours_Å": {"Cu–Zn": 2.55, "V–Cu": 2.55, "Ti–Cu": 2.57}, "neighbours": {"Ti": "8 Cu at 2.57 Å and 6 Zn (2 at 2.94 and 4 at 2.95 Å)", "V": "8 Cu at 2.55 Å and 6 Zn (2 at 2.94 and 4 at 2.95 Å)", "Cu": "2 V at 2.55 Å, 4 Zn (2 at 2.55 and 2 at 2.57 Å), 2 Ti at 2.57 Å and 6 Cu (1 at 2.91, 4 at 2.95 and 1 at 2.98 Å)", "Zn1": "8 Cu at 2.55 Å, 2 Ti at 2.94 Å and 4 V at 2.95 Å", "Zn2": "8 Cu at 2.57 Å, 2 V at 2.94 Å and 4 Ti at 2.95 Å"}, "lowest_mixture_of_other_formulas": [{"formula": "TiCu2Zn", "space_group": "Fm-3m", "share_of_atoms": 0.5, "formation_energy_eV_per_atom": -0.19, "structure_is_from": "the Materials Project"}, {"formula": "Cu3Zn", "space_group": "Pm-3m", "share_of_atoms": 0.333, "formation_energy_eV_per_atom": -0.076, "structure_is_by_analogy": true}, {"formula": "V2Zn", "space_group": "Fmmm", "share_of_atoms": 0.125, "formation_energy_eV_per_atom": -0.064, "structure_is_from": "Alexandria"}, {"formula": "V", "share_of_atoms": 0.042}], "energy_above_that_mixture_meV_per_atom": 54}, "notes_on_the_results": {"notes": ["The formation energy is relative to ω-Ti (lower in r²SCAN than its usual form), bcc V, fcc Cu and hcp Zn."]}, "run_times": {"relaxation_and_ground_state": ["The learned potential PET-OMat, first guess at the structure, which DFT may not use (8 atoms): 7 s on 4 vCPUs (Intel Xeon).", "r²SCAN single point (8 atoms, 96 k-points, spin-polarised): 18 s on 4 vCPUs (AMD EPYC).", "r²SCAN relaxation, 3 runs (spin-polarised): from 11 s (8 atoms, 392 k-points, 6 steps) to 33 s (16 atoms, 180 k-points, 6 steps) on 16 vCPUs (Intel Xeon), summing to 76 s.", "r²SCAN single point, 11 runs: from 7 s (8 atoms, 294 k-points, light settings) to 64 s (16 atoms, 144 k-points, spin-polarised, light settings) on 4 vCPUs (AMD EPYC), summing to 4.5 min.", "r²SCAN single point, 8 runs (spin-polarised): from 11 s (16 atoms, 150 k-points, light settings) to 39 s (32 atoms, 108 k-points, light settings) on 16 vCPUs (AMD EPYC), summing to 3.1 min.", "r²SCAN single point with band energies (16 atoms, 432 k-points, bands at 188 k-points, spin-polarised): 53 s on 16 vCPUs (AMD EPYC).", "Together these used 1.7 vCPU-hours."]}}